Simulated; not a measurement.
{"formula": "Y6PdAl", "space_group": "I4/mmm", "property": "plasma frequency and Fermi velocity", "method": {"name": "r²SCAN", "program": "The DFT code and BoltzTraP2 26.3.1", "known_error": "In our tests on 28 metals, its plasma frequencies missed the measured ones by 13% in the median and were mostly too high, most of all in the magnets Fe and FeSn, at 1.7 and 2.6 times the measured."}, "notes": ["BoltzTraP2 interpolated the bands from 1495 irreducible k-points. The sums over the Fermi surface are at 300 K, without spin–orbit coupling, averaged over magnetic domains. The plasma frequency is Drude's, unscreened. All electrons are taken to have one mean free path λ, which isn't calculated. Correlations that make electrons heavier are left out.", "These are the figures of the magnetic order that is given, and can change much with that order.", "The remaining notes are on the crystal's structure and ground state.", "r²SCAN can give a metal moments that are too large, or that the real one lacks, and can choose the wrong order."], "caution": "The crystal's structure or ground state is in some doubt; see the notes after the results.", "structure": {"cell": {"a": 5.045, "c": 17.828}, "sites": [["Y", "4e", 0, 0, 0.2561], ["Y", "8g", 0, 0.5, 0.1001], ["Pd", "2a", 0, 0, 0], ["Al", "2b", 0, 0, 0.5]], "relaxed_in": "r²SCAN", "starting_structure": "a calculated one from the Alexandria database"}, "values": {"plasma_frequency_eV": 2.04, "rms_fermi_velocity_1e5_m_per_s": 2.42, "resistivity_times_mean_free_path_1e-16_ohm_m2": 32.9, "lowest_plasma_frequency_eV": 1.2, "highest_plasma_frequency_eV": 2.36, "resistivity_times_mean_free_path_along_best_axis_1e-16_ohm_m2": 26.4, "resistivity_times_mean_free_path_along_worst_axis_1e-16_ohm_m2": 64.8}, "ground_state": {"method": "r²SCAN", "program": "dft", "energy_above_hull_meV_per_atom": 98, "magnetic_order": "antiferromagnetic"}, "notes_on_the_results": {"notes": ["The plasma frequency is 2.36 eV in the ab plane and 1.20 along c, with a root mean square of 2.04. On their own k-mesh, these sums have 0.78 states per eV and atom at the Fermi level.", "The resistivity times λ is 26.4 × 10⁻¹⁶ Ω m² in the ab plane and 64.8 along c, with a harmonic mean of 32.9.", "The remaining notes are on the crystal's structure and ground state.", "In its magnetic order, a distortion strains the crystal by up to 0.6%, which is averaged out in the structure that is given."]}, "run_times": {"this_property": ["r²SCAN single point with band energies, 11 runs (16 atoms, 200 k-points, spin-polarised): from 56 s (bands at 37 k-points) to 2.2 min (bands at 552 k-points) on 16 vCPUs (AMD EPYC), summing to 17 min.", "BoltzTraP2, band interpolation and Boltzmann transport, 5 runs (16 atoms, 24 bands): from 3 s (37 irreducible k-points) to 21 s (1,495 irreducible k-points) on 4 vCPUs (AMD EPYC), summing to 37 s.", "Together these used 4.5 vCPU-hours."]}}